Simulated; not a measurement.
{"what": "the Si 2p and O 1s XPS lines at a defect", "defect": "a vacancy of O", "place": "1.0 Å into the amorphous SiO₂ from interface 2, Si(111) under SiO₂", "stack": "SiO₂ on Si(111)", "series": ["XPS lines: the O vacancy in a stack of SiO₂ on Si(111), by its depth at interface 2, Si(111) under SiO₂"], "model": "The clean cell has 273 atoms and is 11.5 × 13.3 Å in the plane. It repeats 18 Å of Si and 12 Å of amorphous SiO₂, with no vacuum. In the plane the Si has r²SCAN's lattice constant (a = 5.444 Å). The film is one small, fully bonded network of about 2.3 g/cm³, which stands in for the glass. The channel's atoms with one, two and three bonds to O number 10, 1 and 0 at interface 1, and 10, 0 and 0 at interface 2. The cell is one of 48 networks that were annealed by switching bonds under a model of springs, with six H atoms on chosen sorts of site. The learned potential PET-MAD relaxed the lowest, and r²SCAN chose among eight for a low energy, a clean gap, a small field in the channel and a usual density. The cell was aged until 47 anneals and pushes with PET-MAD proposed nothing that r²SCAN put 0.01 eV lower. r²SCAN then relaxed its atoms and its period. A real interface has many local structures, and this is only one.", "method": "XPS binding energies by ΔSCF in VASP 6.6.1, with plane waves to 420 eV and PAW potentials, in the screened hybrid HSE06, the meta-GGA r²SCAN and the GGA PBEsol, each self-consistent. A binding energy is the total energy with one core electron taken from one atom, less the ground state's, with the atoms held. The valence electrons relax about the hole. The hole is spherical and has no spin, and the other core electrons are frozen, so there are no multiplets, spin–orbit splittings, satellites or widths. The structures were relaxed beforehand in our DFT code's HSE06. The runs have the one k-point (¼, ¼, ¼). The electron leaves the cell, and the hole's periodic images are removed by this study's own solution of Komsa and Pasquarello's model, with the layers' calculated optical permittivities. That leaves a lone hole at its nearest interface, with the thick layer on each side going on for ever, and with any layer of under 8.5 Å between them as it is. No layer has free carriers. The defect has the lowest form that a search found near its site, from starts that were built by rule or proposed by learned potentials. It's named as it was built, and its bonds show what it became. Only a few of the added and near atoms have a hole. Most near ones were picked for a bond to an added atom or for the largest change of their potential in our DFT code, so they aren't typical. Each charge has the spin that a search for lower electronic states found in our DFT code, and keeps it with the hole. Of the charges that stayed at the defect, those given are up to three that HSE06 has lowest as the Fermi level crosses the gap of Si, with the one at its top, and the neutral one of a bare O vacancy. None under −4 was tried, and those over +4 only for some impurities and added protons. The defect's own images are removed by that model too, with static permittivities, and its cell is lined up with the clean stack at the far atoms. The PAW files are H, O and Si_GW. VASP's warning from BRMIX comes once, as a charged cell's run starts from neutral atoms' densities, and is harmless there. Where mixing didn't settle, a run went on by direct minimisation, and any error from FEXCP is that first try's.", "known_errors": "Against measurements, this study's HSE06 values (r²SCAN's at metals) were off on average by 0.32 eV (28.4%) in 55 shifts of atoms at interfaces or defects (with the right sign in 50 of the 51 of 0.3 eV or more), 0.33 eV (12.1%) in 16 shifts between layers (with the right sign in 16 of the 16 of 0.3 eV or more) and 0.42 eV (42% of a typical shift of 1 eV) in 38 lines counted from another element's or from a metal's Fermi level. Our marks are 25% with nine right signs in ten for each of the first two groups, and 0.5 eV for the third. By those, the first misses. Without GeO₂'s values, whose miss led us to change Ge's PAW file, the first group was 0.29 eV (26.6%) off, and the first misses. 49 more measured values have no calculated one. A measured peak's assignment to a bonding is itself often inferred, and some were measured on another shell, as Ga's and Ge's 3d. Of the shifts in the first two groups, Si's 36 were 0.20 eV (10.8%) off; O's 12 were 0.50 eV (32.1%) off. As a test of the frozen core, HSE06's shifts between gas molecules were set against all-electron ΔSCF in PySCF: Si 2p was, on average over 5 shifts, 0.26 eV (12%) too large; O 1s was, on average over 15 shifts, 0.02 eV (1%) off. In r²SCAN, a cell of twice the area moved six shifts in three clean stacks by up to 0.04 eV (4% of a shift of 1 eV), and a 4 × 4 mesh of k-points by up to 0.01. A shift between two layers includes this model's interface dipole. Its error can only be judged from the band offsets, which have the functional's own error too. In our DFT code's HSE06 its barrier for holes from Si into amorphous SiO₂, as a mean over its interfaces, is 0.90 eV (20%) under the median of 4 laboratories' measurements. Over this study's defects the size checks average 0.02, 0.03 and 0.07 eV at charges 0, ±1 and ±2 (about 9, 3 and 6% of the initial-state changes), though far-reaching forms have none. At ±3 and ±4, where few have one, the correction for the defect's images averages 0.4 eV (25%). No higher charge has one, so those are the least sure. ", "conventions": "A shift is positive where the binding energy is higher, and counts from a layer's mean line in the clean stack: Si 2p from that of the Si and O 1s from that of the amorphous SiO₂. A mean line is that of the layer's regular inner atoms, with their mean initial state and the mean screening of up to three of them. A shift's initial-state part is that of the core's Kohn–Sham level in the ground state, and its final-state part is the rest, which comes from how the hole is screened. Each binding energy is calculated as a difference from the same line in a gas, and put on an absolute scale by the measured Si 2p at 107.3 eV in SiH₄ (as given in Ozaki, arXiv:1607.05544, 2016) and O 1s at 539.9 eV in H₂O (as given in Huang, J. Chem. Theory Comput., 20, 7990, 2024). A shift uses no measured value. The valence edge of Si is its bulk's, at the layer's middle in the clean stack, in each functional's own bands, and a crystal's includes spin–orbit coupling. Its distance from this cell's last filled level is our DFT code's, with r²SCAN's for PBEsol. A measurement from the Fermi level is higher by that level's height over the edge. An IAO charge is an atom's charge in our DFT code's intrinsic atomic orbitals, in HSE06, without the hole. Atoms keep their numbers in the clean stack. A depth counts from the plane that divides two layers, which an interface's own atoms can lie on either side of. Both interfaces are Si(111) under SiO₂. Added atoms follow the last. A change is an atom's binding energy with the defect, less its own in the clean stack. Places in Å count from the defect's centre, with z across the layers. A size check is what a cell of twice the area, relaxed again, would add to a line's initial-state part, going by the potential at that atom in our DFT code's HSE06. The values don't include it.", "mean_lines_of_the_clean_stack": [{"line": "Si 2p", "layer": "Si", "inner_atoms": 96, "of_which_a_hole_counts_in_the_mean": 1, "shift_eV": "the zero", "Si 2p binding energy from the valence edge of Si, eV": {"HSE06": 99.15, "r²SCAN": 99.3, "PBEsol": 99.62}, "standard_deviation_of_their_initial_state_shifts_in_PBEsol_eV": 0.06, "slope_of_the_layer's_initial_state_shifts_along_z_in_PBEsol_eV_per_nm": 0.0, "part of the line that is screening by the other layers, in the continuum model, eV": 0.03}, {"line": "Si 2p", "layer": "amorphous SiO₂", "inner_atoms": 20, "of_which_a_hole_counts_in_the_mean": 3, "shift_eV": {"HSE06": 3.85, "r²SCAN": 3.96, "PBEsol": 3.58}, "Si 2p binding energy from the valence edge of Si, eV": {"HSE06": 103.0, "r²SCAN": 103.26, "PBEsol": 103.21}, "standard_deviation_of_their_initial_state_shifts_in_PBEsol_eV": 0.15, "slope_of_the_layer's_initial_state_shifts_along_z_in_PBEsol_eV_per_nm": 0.16, "part of the line that is screening by the other layers, in the continuum model, eV": -0.21}, {"line": "O 1s", "layer": "amorphous SiO₂", "inner_atoms": 45, "of_which_a_hole_counts_in_the_mean": 3, "shift_eV": "the zero", "O 1s binding energy from the valence edge of Si, eV": {"HSE06": 532.16, "r²SCAN": 532.48, "PBEsol": 532.66}, "standard_deviation_of_their_initial_state_shifts_in_PBEsol_eV": 0.13, "slope_of_the_layer's_initial_state_shifts_along_z_in_PBEsol_eV_per_nm": 0.16, "part of the line that is screening by the other layers, in the continuum model, eV": -0.2}], "the_same_atoms_in_the_clean_stack": [{"atom": "Si8", "place": "0.7 Å into the Si from interface 2", "bonds_angstrom": {"O198": 1.651, "Si22": 2.349, "Si23": 2.355, "Si14": 2.379}, "iao_charge": 0.6, "Si 2p shift, eV": {"HSE06": 0.99, "r²SCAN": 1.0, "PBEsol": 0.88}, "parts_of_PBEsol's_shift_eV": {"initial_state": 0.53, "final_state": 0.35}}, {"atom": "Si164", "place": "2.5 Å into the amorphous SiO₂ from interface 2", "bonds_angstrom": {"O207": 1.595, "O236": 1.605, "O198": 1.612, "O222": 1.614}, "iao_charge": 1.84, "Si 2p shift, eV": {"HSE06": 3.59, "r²SCAN": 3.71, "PBEsol": 3.31}, "parts_of_PBEsol's_shift_eV": {"initial_state": 1.27, "final_state": 2.04}}, {"atom": "O222", "place": "3.6 Å into the amorphous SiO₂ from interface 2", "bonds_angstrom": {"Si180": 1.613, "Si164": 1.614}, "bond_angles_degrees": [149], "iao_charge": -0.92, "O 1s shift, eV": {"HSE06": -0.1, "r²SCAN": -0.1, "PBEsol": -0.12}, "parts_of_PBEsol's_shift_eV": {"initial_state": 0.11, "final_state": -0.23}}], "with_the_defect": [{"charge": "0", "net_spin_moment_mu_B": 0, "Fermi levels at which our DFT code's HSE06 has it lowest of the charges that stayed at the defect, in eV over the valence edge of Si where that layer comes nearest, in a gap of 1.13 eV": [0.0, 1.13], "place": "1.0 Å into the amorphous SiO₂ from interface 2", "new_bonds_angstrom": {"Si8–Si164": 2.48}, "atoms_with_a_hole": [{"atom": "Si8", "which": "1.4 Å from the defect's centre", "place": "0.4 Å into the Si from interface 2", "bonds_angstrom": {"Si22": 2.382, "Si14": 2.393, "Si23": 2.397, "Si164": 2.476}, "iao_charge": -0.08, "Si 2p shift, eV": {"HSE06": 0.32, "r²SCAN": 0.31, "PBEsol": 0.28}, "parts_of_PBEsol's_shift_eV": {"initial_state": 0.19, "final_state": 0.09}, "change_eV": {"HSE06": -0.66, "r²SCAN": -0.69, "PBEsol": -0.59}, "parts_of_PBEsol's_change_eV": {"initial_state": -0.34, "final_state": -0.25}, "size_check_eV": 0.0}, {"atom": "Si164", "which": "1.2 Å from the defect's centre", "place": "2.1 Å into the amorphous SiO₂ from interface 2", "bonds_angstrom": {"O207": 1.609, "O236": 1.619, "O222": 1.629, "Si8": 2.476}, "iao_charge": 1.5, "Si 2p shift, eV": {"HSE06": 2.89, "r²SCAN": 2.95, "PBEsol": 2.63}, "parts_of_PBEsol's_shift_eV": {"initial_state": 1.42, "final_state": 1.21}, "change_eV": {"HSE06": -0.71, "r²SCAN": -0.76, "PBEsol": -0.68}, "parts_of_PBEsol's_change_eV": {"initial_state": 0.15, "final_state": -0.83}, "size_check_eV": 0.0}, {"atom": "O222", "which": "2.2 Å from the defect's centre", "place": "3.1 Å into the amorphous SiO₂ from interface 2", "bonds_angstrom": {"Si180": 1.618, "Si164": 1.629}, "bond_angles_degrees": [168], "iao_charge": -0.91, "O 1s shift, eV": {"HSE06": -0.34, "r²SCAN": -0.33, "PBEsol": -0.36}, "parts_of_PBEsol's_shift_eV": {"initial_state": 0.24, "final_state": -0.6}, "change_eV": {"HSE06": -0.24, "r²SCAN": -0.23, "PBEsol": -0.24}, "parts_of_PBEsol's_change_eV": {"initial_state": 0.13, "final_state": -0.37}, "size_check_eV": 0.0}], "near_atoms_angstrom": {"Si164": [-0.02, 0.61, -1.08], "Si8": [0.02, 0.28, 1.37], "O222": [0.12, -0.64, -2.12], "O207": [1.22, 1.58, -1.4], "O236": [-1.35, 1.44, -1.49], "Si22": [-1.86, -0.77, 2.39], "Si23": [1.92, -0.81, 2.34], "Si14": [0.07, 2.47, 2.34], "O226": [-2.22, -2.7, 0.04], "Si180": [0.18, -2.08, -2.86], "O262": [2.19, -2.97, -0.01], "O263": [-0.97, -2.98, -2.23], "O227": [3.87, 0.33, 0.02], "Si188": [2.11, 2.92, -1.49], "Si10": [-1.96, -2.98, 1.65], "O202": [-3.85, 0.83, 0.17], "Si12": [2.02, -3.05, 1.63]}, "PBEsol's initial-state changes of the near atoms' lines, with no hole, eV": {"Si164 2p": 0.15, "Si8 2p": -0.34, "O222 1s": 0.13, "O207 1s": 0.1, "O236 1s": 0.12, "Si22 2p": 0.18, "Si23 2p": 0.2, "Si14 2p": 0.11, "O226 1s": 0.03, "Si180 2p": 0.1, "O262 1s": 0.0, "O263 1s": -0.05, "O227 1s": -0.02, "Si188 2p": -0.01, "Si10 2p": 0.0, "O202 1s": -0.03, "Si12 2p": -0.01}}], "agreement_of_the_functionals_on_the_changes": {"margin": 0.1, "all methods": {"on_each_atom's_sign": {"agree": 3, "disagree": 0}, "on_each_pair's_order": {"agree": 2, "disagree": 0, "too_close_to_tell": 1}}, "r²SCAN against HSE06": {"on_each_atom's_sign": {"agree": 3, "disagree": 0}, "on_each_pair's_order": {"agree": 2, "disagree": 0, "too_close_to_tell": 1}, "mean_difference": -0.0233, "mean_absolute_difference_as_percent_of_the_mean_size": 5.6, "mean_absolute_difference_in_changes_between_atoms_as_percent_of_their_mean_size": 12.8}, "PBEsol against HSE06": {"on_each_atom's_sign": {"agree": 3, "disagree": 0}, "on_each_pair's_order": {"agree": 2, "disagree": 0, "too_close_to_tell": 1}, "mean_difference": 0.0333, "mean_absolute_difference_as_percent_of_the_mean_size": 6.2, "mean_absolute_difference_in_changes_between_atoms_as_percent_of_their_mean_size": 14.9}}, "median minutes for one hole on 32 CPUs, with each functional starting from the last one's orbitals": {"PBEsol": 5.6, "r²SCAN": 5.6, "HSE06": 20.4}, "run_times": ["single points of the ground state in VASP, in PBEsol, then r²SCAN, then HSE06, 2 runs (272 to 273 atoms): 3,803 to 3,846 s each on 32 vCPUs (AMD EPYC).", "single points with a core hole in VASP, in PBEsol, then r²SCAN, then HSE06, 13 runs (272 to 273 atoms): 1,293 to 4,427 s each on 32 vCPUs (AMD EPYC, Intel Xeon)."]}